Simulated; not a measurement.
{"material": "Al₀.₅Ga₀.₅N/Al₀.₀₆₂₅Ga₀.₉₃₇₅N on GaN(10−10)", "family": "junctions of wurtzite nitrides and oxides", "design": {"substrate": "GaN", "face": "10-10", "first": "Al0.5Ga0.5N", "second": "Al0.0625Ga0.9375N"}, "junction": "Al₀.₅Ga₀.₅N/Al₀.₀₆₂₅Ga₀.₉₃₇₅N on GaN(10−10)", "substrate": "GaN", "face": "10-10", "method": "VASP. Each layer is strained to the substrate's lattice and relaxed in r²SCAN+rVV10. Its band edges are HSE06's, plus the shift that spin–orbit coupling gives the valence edge in r²SCAN. A superlattice of the two, relaxed in r²SCAN, lines them up. An alloy's conduction edge is the centre of its lowest unfolded valley.", "check_against_measurements": {"summary": "Against ten measured wurtzite junctions, all with GaN or ZnO as one side, changes in the barrier for holes were worse than predicting none. That comes from ScAlN on GaN, which missed a second-hand value (Jin et al., 2020, as quoted by Lonergan et al., 2026) by 0.79 eV. Our DFT code gives the same barrier within 0.01, and the cause is unchecked. Scandium was left out of these rules after that was seen. The other nine missed by 0.07 on average, where their measured barriers average only 0.11 and none is over 0.25, so they miss the bar too. Of four barriers for electrons, two came out at about half the measured value, and one at over twice it. Larger barriers are unchecked, and the gaps weren't scored.", "properties": {"barrier for electrons": {"bar": "missed, with only four measured junctions against the six needed, which were 0.18 eV off on barriers that average 0.33", "least_change_taken_as_resolved": "0.35 eV"}, "barrier for holes": {"bar": "missed, with an error in a change of 0.25 eV, or 0.09 without one junction with scandium, where predicting no change has 0.17 and the bar is half of that", "least_change_taken_as_resolved": "0.35 eV"}}, "failed": {"barrier for holes, counting one junction with scandium, which was then left out of the family": "an error in a change of 0.25 eV, against a bar of 0.09 and 0.17 for predicting no change"}}, "limits": "The atoms are at rest and the interfaces abrupt. Each layer is taken as coherent and uniform, whether or not it could be grown so. This method's gaps are mostly too small, by up to about 0.3 eV in cubic III–V compounds, 0.5 in cubic II–VI ones and 0.9 in ZnO, so it can close a narrow gap that is really open. An alloy's small cell can split its top valence bands without any strain, which lifts its valence edge. The small cell also mixes the valleys, so the conduction edge can lie 0.3 eV above the cell's lowest level, and is then uncertain by about 0.1.", "definition": "A barrier is the step in energy that a carrier meets in passing from the first layer into the second, as the mean of the superlattice's two interfaces. For electrons it is the second layer's conduction edge less the first's, and for holes the first layer's valence edge less the second's.", "barriers_eV": {"HSE06": {"electrons": -0.44, "holes": -0.215}, "HSE06 with spin–orbit coupling": {"electrons": -0.44, "holes": -0.216}}, "alignment_as_calculated": "of type I, with both carriers in the second layer, though its smaller barrier is near enough to zero for the method's error to change the type", "first_layer": {"material": "Al0.5Ga0.5N", "cell": "one special quasirandom structure of 32 atoms", "unstrained_a_by_Vegards_law_A": 3.142, "mean_strain_in_plane_percent": 1.67, "strain_along_growth_axis_percent": -1.0, "mean_tensile_stress_in_plane_GPa": 6.6, "mean_bond_lengths_A": {"Al–N": 1.907, "Ga–N": 1.958}, "band_gap_eV": {"HSE06": 3.978, "HSE06 with spin–orbit coupling": 3.979}, "HSE06_valleys_above_conduction_edge_eV": {"Γ": [0.0], "U": [1.57, 1.51, 1.58], "K": [2.07], "M": [2.59, 2.33, 2.63]}, "r2SCAN_splitting_of_top_two_valence_bands_by_strain_and_the_cells_low_symmetry_eV": 0.151, "structure_before_relaxing": {"cell_A": [[10.362, 0.0, 0.0], [0.0, 6.364, 0.0], [0.0, -3.182, 5.388]], "symbols": ["Al", "N", "Al", "N", "Al", "N", "Al", "N", "Al", "N", "Ga", "N", "Ga", "N", "Al", "N", "Ga", "N", "Ga", "N", "Ga", "N", "Ga", "N", "Al", "N", "Ga", "N", "Ga", "N", "Al", "N"], "positions_A": [[1.295, 0.0, 1.796], [3.238, 0.0, 1.796], [3.886, 1.591, 0.898], [0.648, 1.591, 0.898], [1.295, -1.591, 4.49], [3.238, -1.591, 4.49], [3.886, 0.0, 3.592], [0.648, 0.0, 3.592], [1.295, 3.182, 1.796], [3.238, 3.182, 1.796], [3.886, 4.773, 0.898], [0.648, 4.773, 0.898], [1.295, 1.591, 4.49], [3.238, 1.591, 4.49], [3.886, 3.182, 3.592], [0.648, 3.182, 3.592], [6.476, 0.0, 1.796], [8.419, 0.0, 1.796], [9.067, 1.591, 0.898], [5.829, 1.591, 0.898], [6.476, -1.591, 4.49], [8.419, -1.591, 4.49], [9.067, 0.0, 3.592], [5.829, 0.0, 3.592], [6.476, 3.182, 1.796], [8.419, 3.182, 1.796], [9.067, 4.773, 0.898], [5.829, 4.773, 0.898], [6.476, 1.591, 4.49], [8.419, 1.591, 4.49], [9.067, 3.182, 3.592], [5.829, 3.182, 3.592]]}, "structure_after_relaxing": {"cell_A": [[10.362, 0.0, 0.0], [0.0, 6.364, 0.0], [0.0, -3.182, 5.388]], "symbols": ["Al", "N", "Al", "N", "Al", "N", "Al", "N", "Al", "N", "Ga", "N", "Ga", "N", "Al", "N", "Ga", "N", "Ga", "N", "Ga", "N", "Ga", "N", "Al", "N", "Ga", "N", "Ga", "N", "Al", "N"], "positions_A": [[1.313, 0.003, 1.792], [3.227, 0.034, 1.802], [3.855, 1.595, 0.901], [0.716, 1.592, 0.909], [1.31, -1.598, 4.485], [3.239, -1.596, 4.477], [3.856, -0.006, 3.593], [0.702, -0.037, 3.584], [1.303, 3.18, 1.8], [3.213, 3.147, 1.808], [3.878, 4.768, 0.909], [0.698, 4.772, 0.949], [1.306, 1.599, 4.48], [3.277, 1.596, 4.44], [3.87, 3.188, 3.589], [0.634, 3.221, 3.58], [6.456, 0.01, 1.793], [8.42, 0.004, 1.786], [9.09, 1.596, 0.904], [5.778, 1.63, 0.928], [6.456, -1.592, 4.487], [8.434, -1.626, 4.462], [9.091, -0.005, 3.598], [5.766, -0.001, 3.604], [6.46, 3.174, 1.8], [8.384, 3.176, 1.824], [9.076, 4.766, 0.909], [5.849, 4.737, 0.93], [6.466, 1.594, 4.477], [8.45, 1.624, 4.456], [9.074, 3.186, 3.586], [5.783, 3.185, 3.563]]}}, "second_layer": {"material": "Al0.0625Ga0.9375N", "cell": "one special quasirandom structure of 32 atoms", "unstrained_a_by_Vegards_law_A": 3.177, "mean_strain_in_plane_percent": 0.2, "strain_along_growth_axis_percent": -0.16, "mean_tensile_stress_in_plane_GPa": 0.8, "mean_bond_lengths_A": {"Al–N": 1.897, "Ga–N": 1.948}, "band_gap_eV": {"HSE06": 3.323, "HSE06 with spin–orbit coupling": 3.323}, "HSE06_valleys_above_conduction_edge_eV": {"Γ": [0.0], "U": [2.1, 2.09, 2.1], "K": [2.95], "M": [3.07, 3.01, 3.07]}, "r2SCAN_splitting_of_top_two_valence_bands_by_strain_and_the_cells_low_symmetry_eV": 0.019, "structure_before_relaxing": {"cell_A": [[10.362, 0.0, 0.0], [0.0, 6.364, 0.0], [0.0, -3.182, 5.496]], "symbols": ["Al", "N", "Ga", "N", "Ga", "N", "Ga", "N", "Ga", "N", "Ga", "N", "Ga", "N", "Ga", "N", "Ga", "N", "Ga", "N", "Ga", "N", "Ga", "N", "Ga", "N", "Ga", "N", "Ga", "N", "Ga", "N"], "positions_A": [[1.295, 0.0, 1.832], [3.238, 0.0, 1.832], [3.886, 1.591, 0.916], [0.648, 1.591, 0.916], [1.295, -1.591, 4.58], [3.238, -1.591, 4.58], [3.886, 0.0, 3.664], [0.648, 0.0, 3.664], [1.295, 3.182, 1.832], [3.238, 3.182, 1.832], [3.886, 4.773, 0.916], [0.648, 4.773, 0.916], [1.295, 1.591, 4.58], [3.238, 1.591, 4.58], [3.886, 3.182, 3.664], [0.648, 3.182, 3.664], [6.476, 0.0, 1.832], [8.419, 0.0, 1.832], [9.067, 1.591, 0.916], [5.829, 1.591, 0.916], [6.476, -1.591, 4.58], [8.419, -1.591, 4.58], [9.067, 0.0, 3.664], [5.829, 0.0, 3.664], [6.476, 3.182, 1.832], [8.419, 3.182, 1.832], [9.067, 4.773, 0.916], [5.829, 4.773, 0.916], [6.476, 1.591, 4.58], [8.419, 1.591, 4.58], [9.067, 3.182, 3.664], [5.829, 3.182, 3.664]]}, "structure_after_relaxing": {"cell_A": [[10.362, 0.0, 0.0], [0.0, 6.364, 0.0], [0.0, -3.182, 5.494]], "symbols": ["Al", "N", "Ga", "N", "Ga", "N", "Ga", "N", "Ga", "N", "Ga", "N", "Ga", "N", "Ga", "N", "Ga", "N", "Ga", "N", "Ga", "N", "Ga", "N", "Ga", "N", "Ga", "N", "Ga", "N", "Ga", "N"], "positions_A": [[1.287, 0.0, 1.831], [3.186, -0.0, 1.83], [3.873, 1.585, 0.92], [0.671, 1.556, 0.938], [1.29, -1.59, 4.579], [3.242, -1.591, 4.577], [3.873, -0.0, 3.656], [0.671, 0.0, 3.624], [1.29, 3.182, 1.829], [3.242, 3.182, 1.83], [3.873, 4.779, 0.92], [0.671, 4.808, 0.938], [1.29, 1.59, 4.579], [3.242, 1.591, 4.577], [3.882, 3.182, 3.663], [0.65, 3.182, 3.664], [6.473, 0.0, 1.831], [8.422, -0.0, 1.83], [9.073, 1.588, 0.918], [5.827, 1.589, 0.919], [6.472, -1.589, 4.579], [8.428, -1.588, 4.579], [9.073, -0.0, 3.661], [5.827, 0.0, 3.662], [6.472, 3.182, 1.829], [8.428, 3.182, 1.826], [9.073, 4.776, 0.918], [5.827, 4.775, 0.919], [6.472, 1.589, 4.579], [8.428, 1.588, 4.579], [9.063, 3.182, 3.663], [5.836, 3.182, 3.664]]}}, "superlattice_before_relaxing": {"cell_A": [[10.362, 0.0, 0.0], [0.0, 6.364, 0.0], [0.0, 0.0, 21.764]], "symbols": ["Al", "N", "Al", "N", "Al", "N", "Al", "N", "Al", "N", "Ga", "N", "Ga", "N", "Al", "N", "Ga", "N", "Ga", "N", "Ga", "N", "Ga", "N", "Al", "N", "Ga", "N", "Ga", "N", "Al", "N", "Al", "N", "Al", "N", "Al", "N", "Al", "N", "Al", "N", "Ga", "N", "Ga", "N", "Al", "N", "Ga", "N", "Ga", "N", "Ga", "N", "Ga", "N", "Al", "N", "Ga", "N", "Ga", "N", "Al", "N", "Al", "N", "Ga", "N", "Ga", "N", "Ga", "N", "Ga", "N", "Ga", "N", "Ga", "N", "Ga", "N", "Ga", "N", "Ga", "N", "Ga", "N", "Ga", "N", "Ga", "N", "Ga", "N", "Ga", "N", "Ga", "N", "Al", "N", "Ga", "N", "Ga", "N", "Ga", "N", "Ga", "N", "Ga", "N", "Ga", "N", "Ga", "N", "Ga", "N", "Ga", "N", "Ga", "N", "Ga", "N", "Ga", "N", "Ga", "N", "Ga", "N", "Ga", "N"], "positions_A": [[1.313, 0.003, 1.792], [3.227, 0.034, 1.802], [3.855, 1.595, 0.901], [0.716, 1.592, 0.909], [1.31, 4.766, 4.485], [3.239, 4.768, 4.477], [3.856, 6.358, 3.593], [0.702, 6.327, 3.584], [1.303, 3.18, 1.8], [3.213, 3.147, 1.808], [3.878, 4.768, 0.909], [0.698, 4.772, 0.949], [1.306, 1.599, 4.48], [3.277, 1.596, 4.44], [3.87, 3.188, 3.589], [0.634, 3.221, 3.58], [6.456, 0.01, 1.793], [8.42, 0.004, 1.786], [9.09, 1.596, 0.904], [5.778, 1.63, 0.928], [6.456, 4.772, 4.487], [8.434, 4.738, 4.462], [9.091, 6.359, 3.598], [5.766, 6.363, 3.604], [6.46, 3.174, 1.8], [8.384, 3.176, 1.824], [9.076, 4.766, 0.909], [5.849, 4.737, 0.93], [6.466, 1.594, 4.477], [8.45, 1.624, 4.456], [9.074, 3.186, 3.586], [5.783, 3.185, 3.563], [1.313, 3.185, 7.18], [3.227, 3.216, 7.189], [3.855, 4.777, 6.288], [0.716, 4.774, 6.296], [1.31, 1.584, 9.872], [3.239, 1.586, 9.865], [3.856, 3.176, 8.98], [0.702, 3.145, 8.972], [1.303, 6.362, 7.187], [3.213, 6.329, 7.196], [3.878, 1.586, 6.297], [0.698, 1.59, 6.337], [1.306, 4.781, 9.867], [3.277, 4.778, 9.827], [3.87, 0.006, 8.976], [0.634, 0.039, 8.967], [6.456, 3.192, 7.181], [8.42, 3.186, 7.173], [9.09, 4.778, 6.292], [5.778, 4.812, 6.315], [6.456, 1.59, 9.874], [8.434, 1.556, 9.849], [9.091, 3.177, 8.986], [5.766, 3.181, 8.992], [6.46, 6.356, 7.187], [8.384, 6.358, 7.212], [9.076, 1.584, 6.296], [5.849, 1.555, 6.318], [6.466, 4.776, 9.865], [8.45, 4.806, 9.844], [9.074, 0.004, 8.974], [5.783, 0.003, 8.951], [1.287, -0.0, 12.607], [3.186, -0.0, 12.605], [3.873, 1.585, 11.695], [0.671, 1.556, 11.713], [1.29, 4.774, 15.354], [3.242, 4.773, 15.352], [3.873, -0.0, 14.431], [0.671, -0.0, 14.4], [1.29, 3.182, 12.605], [3.242, 3.182, 12.605], [3.873, 4.779, 11.695], [0.671, 4.808, 11.713], [1.29, 1.59, 15.354], [3.242, 1.591, 15.352], [3.882, 3.182, 14.439], [0.65, 3.182, 14.44], [6.473, 0.0, 12.606], [8.422, 6.364, 12.605], [9.073, 1.588, 11.693], [5.827, 1.589, 11.694], [6.472, 4.775, 15.354], [8.428, 4.776, 15.354], [9.073, 6.364, 14.436], [5.827, -0.0, 14.437], [6.472, 3.182, 12.604], [8.428, 3.182, 12.602], [9.073, 4.776, 11.693], [5.827, 4.775, 11.694], [6.472, 1.589, 15.354], [8.428, 1.588, 15.354], [9.063, 3.182, 14.439], [5.836, 3.182, 14.44], [1.287, 3.182, 18.101], [3.186, 3.182, 18.099], [3.873, 4.767, 17.189], [0.671, 4.738, 17.207], [1.29, 1.592, 20.848], [3.242, 1.591, 20.846], [3.873, 3.182, 19.926], [0.671, 3.182, 19.894], [1.29, 0.0, 18.099], [3.242, -0.0, 18.099], [3.873, 1.597, 17.189], [0.671, 1.626, 17.207], [1.29, 4.772, 20.848], [3.242, 4.773, 20.846], [3.882, 0.0, 19.933], [0.65, -0.0, 19.934], [6.473, 3.182, 18.1], [8.422, 3.182, 18.099], [9.073, 4.77, 17.187], [5.827, 4.771, 17.188], [6.472, 1.593, 20.849], [8.428, 1.594, 20.848], [9.073, 3.182, 19.93], [5.827, 3.182, 19.932], [6.472, 0.0, 18.098], [8.428, 0.0, 18.096], [9.073, 1.594, 17.187], [5.827, 1.593, 17.188], [6.472, 4.771, 20.849], [8.428, 4.77, 20.848], [9.063, 6.364, 19.933], [5.836, -0.0, 19.934]]}, "superlattice_after_relaxing": {"cell_A": [[10.362, 0.0, 0.0], [0.0, 6.364, 0.0], [0.0, 0.0, 21.764]], "symbols": ["Al", "N", "Al", "N", "Al", "N", "Al", "N", "Al", "N", "Ga", "N", "Ga", "N", "Al", "N", "Ga", "N", "Ga", "N", "Ga", "N", "Ga", "N", "Al", "N", "Ga", "N", "Ga", "N", "Al", "N", "Al", "N", "Al", "N", "Al", "N", "Al", "N", "Al", "N", "Ga", "N", "Ga", "N", "Al", "N", "Ga", "N", "Ga", "N", "Ga", "N", "Ga", "N", "Al", "N", "Ga", "N", "Ga", "N", "Al", "N", "Al", "N", "Ga", "N", "Ga", "N", "Ga", "N", "Ga", "N", "Ga", "N", "Ga", "N", "Ga", "N", "Ga", "N", "Ga", "N", "Ga", "N", "Ga", "N", "Ga", "N", "Ga", "N", "Ga", "N", "Ga", "N", "Al", "N", "Ga", "N", "Ga", "N", "Ga", "N", "Ga", "N", "Ga", "N", "Ga", "N", "Ga", "N", "Ga", "N", "Ga", "N", "Ga", "N", "Ga", "N", "Ga", "N", "Ga", "N", "Ga", "N", "Ga", "N"], "positions_A": [[1.305, -0.001, 1.794], [3.22, 0.036, 1.806], [3.863, 1.599, 0.922], [0.685, 1.597, 0.955], [1.302, 4.766, 4.49], [3.231, 4.768, 4.479], [3.848, 6.358, 3.596], [0.694, 6.324, 3.586], [1.295, 3.185, 1.81], [3.205, 3.147, 1.818], [3.87, 4.767, 0.917], [0.691, 4.769, 0.944], [1.297, 1.598, 4.481], [3.27, 1.595, 4.442], [3.861, 3.188, 3.594], [0.626, 3.225, 3.587], [6.448, 0.005, 1.785], [8.41, 0.001, 1.777], [9.072, 1.604, 0.908], [5.78, 1.634, 0.922], [6.449, 4.771, 4.487], [8.426, 4.739, 4.463], [9.082, 6.359, 3.593], [5.759, 6.362, 3.6], [6.453, 3.177, 1.8], [8.372, 3.18, 1.833], [9.071, 4.76, 0.906], [5.839, 4.732, 0.918], [6.46, 1.594, 4.476], [8.444, 1.624, 4.458], [9.066, 3.187, 3.589], [5.773, 3.185, 3.563], [1.306, 3.186, 7.184], [3.221, 3.219, 7.187], [3.849, 4.776, 6.286], [0.708, 4.773, 6.298], [1.297, 1.577, 9.864], [3.216, 1.583, 9.816], [3.851, 3.18, 8.977], [0.695, 3.147, 8.977], [1.296, 6.36, 7.185], [3.206, 6.325, 7.189], [3.871, 1.586, 6.298], [0.692, 1.591, 6.339], [1.301, 4.786, 9.87], [3.272, 4.779, 9.829], [3.864, -0.0, 8.966], [0.625, 0.036, 8.959], [6.448, 3.19, 7.187], [8.414, 3.187, 7.181], [9.082, 4.778, 6.293], [5.772, 4.81, 6.316], [6.464, 1.581, 9.869], [8.436, 1.551, 9.855], [9.085, 3.179, 8.996], [5.762, 3.18, 9.004], [6.453, 6.354, 7.186], [8.376, 6.357, 7.214], [9.069, 1.584, 6.3], [5.843, 1.554, 6.319], [6.463, 4.781, 9.87], [8.443, 4.811, 9.855], [9.069, 0.002, 8.974], [5.775, 0.001, 8.947], [1.296, 0.005, 12.604], [3.194, -0.0, 12.6], [3.868, 1.582, 11.673], [0.702, 1.55, 11.667], [1.298, 4.774, 15.348], [3.25, 4.772, 15.351], [3.879, 0.0, 14.428], [0.68, 0.003, 14.396], [1.298, 3.176, 12.594], [3.25, 3.181, 12.595], [3.879, 4.78, 11.687], [0.679, 4.811, 11.719], [1.299, 1.591, 15.353], [3.25, 1.592, 15.35], [3.89, 3.181, 14.433], [0.658, 3.179, 14.431], [6.481, 0.003, 12.615], [8.433, 6.367, 12.612], [9.093, 1.581, 11.69], [5.827, 1.584, 11.701], [6.478, 4.775, 15.356], [8.436, 4.775, 15.351], [9.083, 6.365, 14.439], [5.833, 0.0, 14.443], [6.479, 3.179, 12.604], [8.44, 3.177, 12.593], [9.079, 4.781, 11.696], [5.837, 4.778, 11.707], [6.478, 1.589, 15.356], [8.435, 1.589, 15.352], [9.07, 3.181, 14.435], [5.844, 3.182, 14.44], [1.295, 3.181, 18.097], [3.192, 3.18, 18.102], [3.877, 4.768, 17.194], [0.679, 4.739, 17.205], [1.305, 1.599, 20.856], [3.265, 1.594, 20.894], [3.877, 3.177, 19.93], [0.679, 3.179, 19.887], [1.297, 0.002, 18.101], [3.249, 0.003, 18.107], [3.879, 1.597, 17.189], [0.678, 1.626, 17.205], [1.295, 4.768, 20.845], [3.247, 4.773, 20.843], [3.887, 0.007, 19.945], [0.659, 0.005, 19.942], [6.479, 3.182, 18.095], [8.429, 3.182, 18.091], [9.081, 4.771, 17.184], [5.832, 4.773, 17.189], [6.466, 1.6, 20.854], [8.428, 1.599, 20.841], [9.08, 3.18, 19.918], [5.831, 3.182, 19.921], [6.478, 0.001, 18.101], [8.436, 0.0, 18.094], [9.081, 1.594, 17.184], [5.833, 1.592, 17.188], [6.476, 4.766, 20.843], [8.436, 4.766, 20.836], [9.067, 6.367, 19.932], [5.843, 0.002, 19.939]]}, "run_times": ["r²SCAN+rVV10 relaxation of a strained layer in VASP, 2 runs (32 atoms): 1,000 to 1,150 s each on 16 vCPUs (Intel Xeon).", "r²SCAN and HSE06 levels of a strained layer in VASP, 2 runs (32 atoms): 2,034 to 3,501 s each on 16 vCPUs (AMD EPYC, Intel Xeon).", "r²SCAN levels of a strained layer, without and with spin–orbit coupling, in VASP, 2 runs (32 atoms): 553 to 621 s each on 16 vCPUs (AMD EPYC, Intel Xeon).", "r²SCAN relaxation of the superlattice in VASP (128 atoms): 1,175 s on 60 vCPUs (Intel Xeon)."]}